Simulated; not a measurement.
{"formula": "KV5Se8", "space_group": "Cm", "property": "band gap and magnetic moments under pressure", "method": {"name": "r²SCAN, from cells of slightly less and more volume with the shape and atoms relaxed, at 0 K", "program": "dft", "known_error": "In our tests of r²SCAN on nine mostly stiff crystals without moments, the gap's dE/d ln V was on average 1.0 eV from the measured one and its dE/dP 7 meV per GPa, though a soft crystal's error per GPa can be many times that, and those tests say nothing of a magnet's slopes."}, "notes": ["The remaining notes are on the crystal's structure and ground state.", "r²SCAN can choose the wrong magnetic order, or give one to a crystal that really has none."], "caution": "Some of these results are doubtful; see the notes after them.", "values": {"gap_slope_with_pressure_meV_per_GPa": 10.0, "gap_slope_with_log_volume_eV": -0.54, "least_direct_gap_slope_with_log_volume_eV": -0.6, "log_moment_slope_with_log_volume": 0.3, "hydrostatic_bulk_modulus_GPa": 54.2}, "structure": {"cell": {"a": 18.821, "b": 3.675, "c": 8.963, "beta": 105.25}, "sites": [["K", "2a", 0, 0, 0], ["V", "2a", 0.1523, 0, 0.4875], ["V", "2a", 0.2192, 0, 0.8636], ["V", "2a", 0.5132, 0, 0.5004], ["V", "2a", 0.7951, 0, 0.1615], ["V", "2a", 0.8468, 0, 0.5268], ["Se", "2a", 0.0799, 0, 0.6773], ["Se", "2a", 0.2631, 0, 0.3493], ["Se", "2a", 0.3443, 0, 0.0199], ["Se", "2a", 0.4224, 0, 0.6832], ["Se", "2a", 0.5884, 0, 0.3127], ["Se", "2a", 0.6689, 0, 0.999], ["Se", "2a", 0.7409, 0, 0.6658], ["Se", "2a", 0.9305, 0, 0.3495]], "relaxed_in": "r²SCAN", "starting_structure": "a calculated one from the Materials Project"}, "ground_state": {"method": "r²SCAN", "program": "dft", "energy_above_hull_meV_per_atom": 0, "band_gap_eV": 0.22, "magnetic_order": "ferromagnetic", "kind_of_order_is_decided_in_this_method": false}, "notes_on_the_results": {"notes": ["With 1% less and more volume (steps of 0.01 in ln V), and the shape and atoms relaxed, in the same magnetic order, the pressure changes by +0.56 and −0.53 GPa, which is a bulk modulus of 54.2 GPa. Each 1% of volume changes a by 0.36%, b by 0.26% and c by 0.42%, and the angles too.", "The r²SCAN gap changes by +5 meV when squeezed and by −6 meV when stretched, so dE/d ln V is −0.54 eV and dE/dP is 10.0 meV per GPa.", "The least direct gap changes by +6 meV when squeezed and by −6 meV when stretched, so its dE/d ln V is −0.60 eV and its dE/dP is 11.1 meV per GPa.", "The integral of the spin density's size, which is 0.88 μB per atom, changes by −0.30% when squeezed and by +0.30% when stretched, so d ln m/d ln V is 0.30. The net moment doesn't change.", "A slope of under 1 eV in the volume is within the method's error, so even its sign is unsure.", "The remaining notes are on the crystal's structure and ground state.", "The crystal's relaxation began in space group C2/m with 14 atoms in the primitive cell, and didn't keep that symmetry.", "The magnetic order is undecided, since an order that lay near or below parallel spins in rougher runs has no final run on this structure.", "Calculated moments can open a gap as narrow as this crystal's in one that is really a metal, as r²SCAN's do in TaSe₂, though a real gap may also be wider."]}, "run_times": {"this_property": ["r²SCAN relaxation in a fixed cell, 7 runs (14 atoms, 144 k-points, spin-polarised): from 35 s (1 step) to 1.8 min (6 steps) on 16 vCPUs (AMD EPYC), summing to 8.5 min.", "r²SCAN single point with band energies, 3 runs (14 atoms, 144 k-points, spin-polarised): from 45 s to 84 s (both of those: bands at 157 k-points) on 16 vCPUs (AMD EPYC), summing to 3.3 min.", "Together these used 3.1 vCPU-hours."]}}